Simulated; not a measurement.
{"formula": "Li2VF5", "space_group": "C2/c", "property": "refractive index and optical absorption", "method": {"name": "r²SCAN+U by independent particles, moved to HSE06's gap, without excitons, local fields, phonons or spin–orbit coupling", "program": "dft", "known_error": "We have no test on magnets, and in our tests on 54 other crystals with direct gaps over 1.2 eV, it missed the refractive index measured below the gap by 3% on average."}, "notes": ["In a magnet one shift for all transitions is crude, and those within an ion's own shell, which colour many such crystals, are missing.", "The onsets share the error of HSE06's gap. In our tests on 44 magnetic insulators of 3d metals, HSE06 missed the measured gap, mostly an edge of absorption, by 0.7 eV on average, and was usually too wide.", "Coordinates of k are in the reciprocal axes of the conventional cell.", "The remaining notes are on the crystal's structure and ground state.", "In our tests on five chlorides and bromides, the gap in r²SCAN with a U was up to 1.5 eV too narrow. We have tested no fluoride, whose gap may be several eV too narrow.", "r²SCAN+U can choose the wrong magnetic order, or give one to a crystal that really has none."], "caution": "Some of these results are doubtful; see the notes after them.", "values": {"refractive_index_at_long_wavelengths": 1.48, "electronic_permittivity": 2.2, "refractive_index_at_589_nm": 1.49, "refractive_index_at_589_nm_by_polarisation": {"at 9° from c": 1.46, "nearly perpendicular to the bc plane": 1.51, "along b": 1.51}, "birefringence_at_long_wavelengths": 0.053, "birefringence_at_589_nm": 0.056, "abbe_number": 70, "onset_of_direct_absorption_at_1_per_μm_eV": 6.3, "onset_above_band_gap_eV": 2.55, "onset_of_direct_absorption_at_10_per_μm_eV": 7.14, "direct_absorption_at_589_nm_per_μm": 0, "efficiency_of_an_ideal_solar_cell_0.5_μm_thick_by_direct_absorption_percent": 0.1}, "structure": {"cell": {"a": 9.97, "b": 5.023, "c": 7.136, "beta": 111.03}, "sites": [["Li", "8f", 0.1367, 0.4895, 0.2325], ["V", "4a", 0, 0, 0], ["F", "4e", 0, 0.8113, 0.25], ["F", "8f", 0.0842, 0.3233, 0.4521], ["F", "8f", 0.1834, 0.1498, 0.1473]], "relaxed_in": "r²SCAN+U (U = 1 eV on V)", "starting_structure": "a calculated one from the Materials Project"}, "ground_state": {"method": "r²SCAN+U", "program": "dft", "energy_above_hull_meV_per_atom": 2, "magnetic_order": "antiferromagnetic"}, "notes_on_the_results": {"notes": ["Every transition is moved up by 1.78 eV, which makes the least direct gap 3.74 eV, as in HSE06. That is also its band gap.", "The transition across r²SCAN+U's least direct gap, at the zone-boundary point k = (0.5, 0.5, −0.5), is forbidden or nearly so: its Kane energy 2|p|²/m is under 0.01 eV. No transition at that point up to 3.0 eV higher has a mean Kane energy of 1 eV.", "Direct absorption that is under 1 per μm, but can still matter in a thick piece, begins at the least direct gap of 3.74 eV.", "Some polarisation reaches 1 per μm at 3.89 eV, but from 3.96 to 5.12 eV none does, and only at 7.08 eV do they all. The first polarisation lies along b and the last along b, 0° apart. In between, the strongest absorption falls back to 0.00 per μm, at 4.11 eV.", "Up to 11 eV, the mean ε₂, smoothed by 0.1 eV, has peaks of 0.13 at 6.4 eV, 0.66 at 7.6 eV, 0.68 at 8.8 eV and 2.2 at 9.9 eV.", "A weaker band lies below the main absorption, and the onset at 1 per μm may be either's.", "The remaining notes are on the crystal's structure and ground state.", "Learned potentials relaxed some other structures of this formula and put them higher, and DFT didn't calculate them, so one may still be lower."]}, "run_times": {"this_property": ["HSE06 single point with band energies (16 atoms, 48 k-points, bands at 4 k-points, spin-polarised): 43 s on 16 vCPUs (AMD EPYC).", "r²SCAN+U single point with independent-particle optics (16 atoms, 240 k-points, 105 bands, k·p interpolation between the k-points, spin-polarised): 67 s on 16 vCPUs (Intel Xeon).", "r²SCAN+U single point with independent-particle optics (16 atoms, 240 k-points, 1 k-point for the optics, 32 empty bands, spin-polarised): 41 s on 16 vCPUs (AMD EPYC).", "Together these used 40 vCPU-minutes."]}}